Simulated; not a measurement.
{"formula": "Mg6HfO8", "space_group": "Fm-3m", "property": "band gap under pressure", "method": {"name": "r²SCAN, from cells of slightly less and more volume with the shape and atoms relaxed, at 0 K", "program": "dft", "known_error": "In our tests of r²SCAN on nine mostly stiff crystals without moments, the gap's dE/d ln V was on average 1.0 eV from the measured one and its dE/dP 7 meV per GPa, though a soft crystal's error per GPa can be many times that."}, "notes": ["The slopes leave out spin–orbit coupling, which can change them.", "The remaining notes are on the crystal's structure and ground state.", "The gap in r²SCAN is typically 20 to 30% too narrow, by our tests."], "structure": {"cell": {"a": 8.563}, "sites": [["Mg", "24d", 0, 0.25, 0.25], ["Hf", "4a", 0, 0, 0], ["O", "8c", 0.25, 0.25, 0.25], ["O", "24e", 0.2393, 0, 0]], "relaxed_in": "r²SCAN", "starting_structure": "a guess, made by putting other elements into a structure that a learned potential had relaxed, and scaling its cell"}, "values": {"gap_slope_with_pressure_meV_per_GPa": 61.9, "gap_slope_with_log_volume_eV": -8.54, "least_direct_gap_slope_with_log_volume_eV": -8.58, "hydrostatic_bulk_modulus_GPa": 138}, "ground_state": {"method": "r²SCAN", "program": "dft", "energy_above_hull_meV_per_atom": 120, "band_gap_eV": 5.29, "band_gap_with_spin_orbit_eV": 5.25, "magnetic_order": "none"}, "notes_on_the_results": {"notes": ["With 2% less and more volume (steps of 0.02 in ln V), and the shape and atoms relaxed, the pressure changes by +2.86 and −2.65 GPa, which is a bulk modulus of 138 GPa.", "The r²SCAN gap changes by +172 meV when squeezed and by −169 meV when stretched, so dE/d ln V is −8.54 eV and dE/dP is 61.9 meV per GPa.", "The least direct gap changes by +173 meV when squeezed and by −170 meV when stretched, so its dE/d ln V is −8.58 eV and its dE/dP is 62.2 meV per GPa."]}, "run_times": {"this_property": ["r²SCAN relaxation in a fixed cell, 3 runs (15 atoms, 6×6×6 k-mesh): from 11 s (2 steps) to 17 s (3 steps) on 4 vCPUs (AMD EPYC), summing to 44 s.", "r²SCAN single point with band energies, 3 runs (15 atoms, 4×4×4 k-mesh, bands at 24 k-points): 8 to 11 s each on 4 vCPUs (AMD EPYC), summing to 28 s.", "Together these used 4.8 vCPU-minutes."]}}